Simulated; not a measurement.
{"formula": "PbAc2CoO6", "space_group": "P2_1/c", "property": "effective masses", "method": {"name": "r²SCAN+U without spin–orbit coupling or phonons, as the bare bands' conductivity masses, averaged over each edge's carriers at 300 K", "program": "The DFT code and BoltzTraP2 26.3.1", "known_error": "We have no test on magnets, whose masses depend strongly on the functional and the U."}, "notes": ["A carrier's mass is the harmonic mean over directions.", "The distance to the next band is the least at one k-point, among the states within 0.1 eV of the edge.", "The masses are averaged over magnetic domains.", "The moments are held in their order, which a real crystal may have lost at 300 K. Another order, even of nearly the same energy, can halve or double a heavy mass.", "These masses can depend strongly on the U, and with the same U two codes differed by a quarter in one of our tests. Real carriers in such a crystal may hop as small polarons, which are left out.", "The remaining notes are on the crystal's structure and ground state.", "In our tests on oxides, the gap in r²SCAN with a U missed measured ones by 0.5 eV on average, and was about as often too wide as too narrow.", "r²SCAN+U can choose the wrong magnetic order, or give one to a crystal that really has none."], "values": {"electron_mass_mₑ": 0.52, "electron_masses_by_direction_mₑ": {"along b": 0.44, "at 13° from the normal to the ab plane": 0.55, "at 13° from a": 0.59}, "electron_density_of_states_mass_mₑ": 0.5, "effective_density_of_conduction_states_at_300_K_per_cm3": 9e+18, "distance_to_the_next_conduction_band_of_its_spin_eV": 0.84, "hole_mass_mₑ": 1.1, "hole_masses_by_direction_mₑ": {"normal to the ab plane": 0.78, "along b": 1.4, "along a": 1.5}, "hole_density_of_states_mass_mₑ": 2.1, "effective_density_of_valence_states_at_300_K_per_cm3": 7.8e+19, "distance_to_the_next_valence_band_of_its_spin_eV": 0.03}, "structure": {"cell": {"a": 5.845, "b": 5.973, "c": 10.114, "beta": 125.1}, "sites": [["Pb", "2a", 0, 0, 0], ["Co", "2d", 0.5, 0, 0.5], ["Ac", "4e", 0.2613, 0.0471, 0.7502], ["O", "4e", 0.1649, 0.0278, 0.2546], ["O", "4e", 0.2566, 0.7039, 0.048], ["O", "4e", 0.3444, 0.2096, 0.0478]], "relaxed_in": "r²SCAN+U (U = 2.3 eV on Co)", "starting_structure": "a calculated one from the Alexandria database"}, "ground_state": {"method": "r²SCAN+U", "program": "dft", "energy_above_hull_meV_per_atom": 38, "magnetic_order": "antiferromagnetic"}, "notes_on_the_results": {"notes": ["The magnetic cell is twice as large as the crystal's primitive cell. That folds the bands, so the next band can be the same one, brought from another wavevector."]}, "run_times": {"this_property": ["r²SCAN+U single point with band energies, 9 runs (40 atoms, 75 k-points, spin-polarised): from 1.9 min (bands at 50 k-points) to 17 min (bands at 265 k-points) on 16 vCPUs, summing to 84 min.", "BoltzTraP2, band interpolation and Boltzmann transport (40 atoms, 12 bands, 605 irreducible k-points): 24 s on 4 vCPUs (Intel Xeon).", "Together these used 22 vCPU-hours."]}}